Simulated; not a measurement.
{"formula": "C12H20O5", "space_group": "C2", "property": "refractive index and optical absorption", "method": {"name": "r²SCAN+rVV10 by independent particles, moved to HSE06's gap, without excitons, local fields, phonons or spin–orbit coupling", "program": "dft", "known_error": "In our tests on three crystals of molecules or rare-gas atoms the refractive index was 6 to 9% too high, partly because their relaxed cells are denser than the measured ones."}, "notes": ["Local fields, which are strong in a molecule or a molecular ion, would lower the index most along its bonds, and can halve the birefringence, though they hardly changed a carbonate's.", "The onsets rest on HSE06's gap, which is too narrow in such crystals, and leave out excitons, which lower a real edge and so take back much of that error, or reverse it. In our two tests, that gap lay 0.3 and 0.4 eV above the measured edge of absorption.", "Coordinates of k are in the reciprocal axes of the conventional cell.", "The remaining notes are on the crystal's structure and ground state.", "In a crystal of molecules, the gap in r²SCAN+rVV10 was typically 35 to 45% narrower than by G₀W₀ in our tests."], "values": {"refractive_index_at_long_wavelengths": 1.61, "electronic_permittivity": 2.6, "refractive_index_at_589_nm": 1.63, "refractive_index_at_589_nm_by_polarisation": {"nearly perpendicular to the ab plane": 1.57, "along b": 1.64, "at 6° from a": 1.68}, "birefringence_at_long_wavelengths": 0.101, "birefringence_at_589_nm": 0.111, "abbe_number": 54, "onset_of_direct_absorption_at_1_per_μm_eV": 5.86, "onset_above_band_gap_eV": 0.04, "onset_of_direct_absorption_at_10_per_μm_eV": 6.12, "direct_absorption_at_589_nm_per_μm": 0, "efficiency_of_an_ideal_solar_cell_0.5_μm_thick_by_direct_absorption_percent": 0.0}, "structure": {"cell": {"a": 16.637, "b": 4.856, "c": 15.941, "beta": 113.89}, "sites": [["C", "4c", 0.0652, 0, 0.2506], ["C", "4c", 0.1059, 0.3623, 0.6697], ["C", "4c", 0.1042, 0.9347, 0.1809], ["C", "4c", 0.1218, 0.443, 0.8328], ["C", "4c", 0.1167, 0.8721, 0.3451], ["C", "4c", 0.1294, 0.5237, 0.992], ["C", "4c", 0.1341, 0.4412, 0.5921], ["C", "4c", 0.1568, 0.5111, 0.7611], ["C", "4c", 0.1694, 0.59, 0.9238], ["C", "4c", 0.1901, 0.0838, 0.2037], ["C", "4c", 0.208, 0.9842, 0.387], ["C", "4c", 0.2243, 0.3357, 0.6116], ["H", "4c", 0.0015, 0.6058, 0.6213], ["H", "4c", -0.0025, 0.9243, 0.2248], ["H", "4c", 0.0519, 0.4942, 0.805], ["H", "4c", 0.0617, 0.5994, 0.9675], ["H", "4c", 0.0444, 0.101, 0.3925], ["H", "4c", 0.0627, 0.223, 0.2583], ["H", "4c", 0.0588, 1.0087, 0.1133], ["H", "4c", 0.0866, 0.3353, 0.5311], ["H", "4c", 0.1096, 0.7814, 0.517], ["H", "4c", 0.1153, 0.1402, 0.6809], ["H", "4c", 0.1263, 0.2195, 0.8439], ["H", "4c", 0.1138, 0.7139, 0.1766], ["H", "4c", 0.1198, 0.6486, 0.3376], ["H", "4c", 0.1671, 0.6126, 0.0595], ["H", "4c", 0.1273, 0.3008, 0.0014], ["H", "4c", 0.1571, 0.7333, 0.75], ["H", "4c", 0.1677, 0.8128, 0.9119], ["H", "4c", 0.2157, 0.2017, 0.405], ["H", "4c", 0.2389, 0.5321, 0.9525], ["H", "4c", 0.2341, 0.1203, 0.6322], ["O", "4c", 0.0143, 0.4128, 0.6402], ["O", "4c", 0.0683, 0.9129, 0.4017], ["O", "4c", 0.1241, 0.7301, 0.5807], ["O", "4c", 0.2003, 0.3282, 0.2189], ["O", "4c", 0.2463, 0.4116, 0.7953]], "relaxed_in": "r²SCAN+rVV10", "starting_structure": "a measured one from the Crystallography Open Database"}, "ground_state": {"method": "r²SCAN+rVV10", "program": "dft", "energy_above_hull_meV_per_atom": 158, "magnetic_order": "none"}, "notes_on_the_results": {"notes": ["Every transition is moved up by 1.02 eV, which makes the least direct gap 5.84 eV, as in HSE06. That is also its band gap, to within 0.02 eV.", "The transition across r²SCAN+rVV10's least direct gap, at the zone-boundary point k = (0, 0, 0.5), is weak: its Kane energy 2|p|²/m is 0.09 eV, as a mean over polarisations. The first transition at that point whose mean Kane energy is 1 eV or more lies 0.47 eV higher.", "Some polarisation reaches 1 per μm at 5.84 eV, and at 6.04 eV all of them do, a spread of 0.20 eV. The first polarisation lies along b and the last along c, 90° apart.", "Up to 13 eV, the mean ε₂, smoothed by 0.1 eV, has peaks of 1.6 at 6.6 eV, 0.71 at 7.2 eV, 0.87 at 8.2 eV and 2.0 at 9.9 eV.", "The remaining notes are on the crystal's structure and ground state.", "Its volume ends 6% smaller than in the measured structure from which it began. The calculation leaves out thermal and zero-point expansion."]}, "run_times": {"this_property": ["HSE06 single point with band energies (74 atoms, 15 k-points, bands at 6 k-points): 82 s on 16 vCPUs (Intel Xeon).", "r²SCAN+rVV10 single point with independent-particle optics (74 atoms, 36 k-points, 256 bands, k·p interpolation between the k-points): 85 s on 16 vCPUs (Intel Xeon).", "r²SCAN+rVV10 single point with independent-particle optics (74 atoms, 36 k-points, 1 k-point for the optics, 111 empty bands): 74 s on 16 vCPUs (Intel Xeon).", "Together these used 64 vCPU-minutes."]}}